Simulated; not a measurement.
{"formula": "Pt9In2Bi", "space_group": "P4/mmm", "property": "relaxed structure and formation energy", "method": {"name": "r²SCAN", "program": "dft", "known_error": "On alloys and other crystals with few anions or none in our tests, it missed measured formation enthalpies by 0.05 eV per atom and volumes by 1.5% on average. Its competing phases and elements may have used any of our builds. Put on one zero, their energies agreed within 0.13 meV per atom in nine of ten, but about one magnetic run in fifty ended in another state."}, "notes": ["A learned potential took the relaxation's first steps, and DFT finished it. No distortion of lower symmetry was looked for, except any that an order of spins or orbitals brings, so the crystal may be unstable against one.", "The values with spin–orbit coupling rest on a further run, with no atom moved. All the others leave it out. In our tests on four compounds of Pb, formation energies lay 0.12 eV per atom below measured enthalpies on average without the coupling, and 0.03 below with it.", "The hull is built from a list of measured and predicted phases of these elements, in the same method. Most of those were relaxed by a learned potential and then loosely by DFT, which in a few left the potential's cell as it was.", "In our tests the cohesive energies of 22 transition metals missed by 0.4 eV per atom on average, and a compound carries its elements' errors in proportion.", "Without spin–orbit coupling, which lowers free atoms of Tl, Pb, Bi and Po, the cohesive energy is too high.", "The states at the Fermi level are averaged over about 0.1 eV.", "A label such as Pt1 counts that element's sites, in the structure's order.", "The formation energy is relative to fcc Pt, tetragonal In and rhombohedral Bi.", "Our list of phases has no other structure of this formula, so none was compared."], "values": {"formation_energy_eV_per_atom": -0.315, "energy_above_hull_meV_per_atom": 20, "cohesive_energy_eV_per_atom": 5.17, "band_gap_eV": 0.0, "states_at_fermi_level_per_eV_per_atom": 0.48, "unenhanced_sommerfeld_coefficient_mJ_per_K2_per_mol_of_atoms": 1.13, "density_g_per_cm3": 18.27, "volume_Å3_per_atom": 16.62, "magnetic_order": "none", "formation_energy_with_spin_orbit_eV_per_atom": -0.257, "band_gap_with_spin_orbit_eV": 0.0, "states_at_fermi_level_with_spin_orbit_per_eV_per_atom": 0.48, "dimensions_of_bonding": 3, "is_polar": false, "nearest_neighbours_Å": {"Pt–In": 2.81, "Pt–Pt": 2.82, "Pt–Bi": 2.86}, "neighbours": {"Pt1": "4 Bi at 2.86 Å and 8 Pt at 2.93 Å [cuboctahedron]", "Pt2": "4 In at 2.81 Å and 8 Pt (4 at 2.84 and 4 at 2.86 Å) [cuboctahedron]", "Pt3": "8 Pt (4 at 2.82 and 4 at 2.84 Å) and 4 In at 2.86 Å [cuboctahedron]", "Pt4": "8 Pt (2 at 2.82, 4 at 2.86 and 2 at 2.93 Å), 2 In at 2.85 Å and 2 Bi at 2.93 Å [cuboctahedron]", "In": "12 Pt (4 at 2.81, 4 at 2.85 and 4 at 2.86 Å) [cuboctahedron]", "Bi": "12 Pt (4 at 2.86 and 8 at 2.93 Å) [cuboctahedron]"}, "shortest_distances_of_other_pairs_Å": {"In–In": 3.91}, "lowest_mixture_of_other_formulas": [{"formula": "Pt3In", "space_group": "Pm-3m", "share_of_atoms": 0.667, "formation_energy_eV_per_atom": -0.433, "structure_is_from": "the Materials Project"}, {"formula": "PtBi", "space_group": "P6_3/mmc", "share_of_atoms": 0.167, "formation_energy_eV_per_atom": -0.277, "structure_is_from": "the Materials Project"}, {"formula": "Pt", "share_of_atoms": 0.167}], "energy_above_that_mixture_meV_per_atom": 20}, "structure": {"cell": {"a": 4.048, "c": 12.173}, "sites": [["Pt", "1a", 0, 0, 0], ["Pt", "2e", 0, 0.5, 0.5], ["Pt", "2g", 0, 0, 0.3361], ["Pt", "4i", 0, 0.5, 0.1746], ["In", "2h", 0.5, 0.5, 0.3395], ["Bi", "1c", 0.5, 0.5, 0]], "relaxed_in": "r²SCAN", "before_relaxation": {"source": "a calculated one from the Alexandria database", "space_group": "P4/mmm", "cell": {"a": 4.083, "c": 12.27}, "sites": [["Pt", "1a", 0, 0, 0], ["Pt", "2e", 0, 0.5, 0.5], ["Pt", "2g", 0, 0, 0.3358], ["Pt", "4i", 0, 0.5, 0.1743], ["In", "2h", 0.5, 0.5, 0.3395], ["Bi", "1c", 0.5, 0.5, 0]]}}, "notes_on_the_results": {"notes": ["The relaxed crystal is itself among the listed phases, one from Alexandria.", "No lower state came from starting with parallel spins."]}, "run_times": {"relaxation_and_ground_state": ["The learned potential PET-MAD, first guess at the structure, which DFT may not use (12 atoms): 12 s on 4 vCPUs (AMD EPYC).", "r²SCAN single point, 5 runs (12 atoms): from 8 s (144 k-points, light settings) to 22 s (144 k-points, spin-polarised, light settings) on 4 vCPUs (AMD EPYC), summing to 71 s.", "r²SCAN relaxation (12 atoms, 243 k-points, 5 steps): 9 s on 16 vCPUs (AMD EPYC).", "r²SCAN single point with band energies (12 atoms, 256 k-points, bands at 130 k-points): 12 s on 16 vCPUs (AMD EPYC).", "r²SCAN single point with density of states (12 atoms, 147 k-points, 1,176-point k-mesh for the density of states): 8 s on 16 vCPUs (AMD EPYC).", "r²SCAN+SOC single point with density of states (12 atoms, 147 k-points, 1,176-point k-mesh for the density of states): 33 s on 16 vCPUs (AMD EPYC).", "Together these used 22 vCPU-minutes."]}}